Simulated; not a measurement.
{"series": "A molecule breaks one of a surface atom's bonds (the etchant: HX; the proton's relay: none; the surface: Si(100)-(2×1), with one X on each dimer atom; the site: 1; the bond: to *Si (a back bond); the atom's end groups: X₂; the atom's bonds to the solid: 2; the earlier steps: 1 × X₂; the reacting element: Sn)", "what_changes": "the halogen X", "about": "These values are gathered from the members' own records, and the series may have further members that aren't given here. A pair of members is compared in the methods that have both. The methods disagree on it if two put it in opposite orders, each by more than any stated margin, and it's otherwise too close to tell if one is within that margin. Signs are counted likewise. A percentage is null where the mean size is within the margin. Agreement between methods doesn't show that they're right.", "quantities": [{"quantity": "the adsorption energy, in eV", "methods_and_checks": [{"for": ["F"], "about": "Plane-wave PAW DFT on slabs in VASP 6.6.1, with no zero-point terms. A learned potential proposed the structures, r²SCAN+rVV10 converged them, and any other method is a single point on those. Where 17 saddles from the same search were set against experiments, mostly for small molecules on silicon and metals, r²SCAN+rVV10's energy from the gas was off by 0.38 eV on average (70% of their mean size), and too low in 16. Against seven measured activation energies of eliminations from silanes, halodisilanes and germanes in the gas, r²SCAN+rVV10 with zero-point terms was off by 0.18 eV on average (8%), and missed our mark on the changes between like reactions (0.28 eV off, or about 100% of their mean size). On those molecules ωB97M-V (7%) and CCSD(T) (5%) met our marks. The highest step of one atom's removal didn't predict the measured activation energies of eight whole etches of Si and SiO₂, and missed our mark. Three of those, all by halogens or their atoms, had a stage for which no path to a stable product was found, and the other five were off by 0.8 eV on average (about 80%). These checks, and any counts of repeated searches, are from calculations in our DFT code, another code. The quickest 26 of 28 steps that were searched afresh in both codes had the same sort of outcome, though in one a search found only a part of the path. Their r²SCAN+rVV10 barriers and other energies differed by a mean 0.018 eV (under 2%), and by at most 0.05 eV but for two reaction energies (0.13 and 0.28 eV), whose searches probably found different products. The other 2 weren't compared. RPBE has no dispersion term, so can put a state that dispersion binds, as it does a large adsorbed molecule, far too high. The methods' agreement is therefore also counted without it. A value “on a cluster” is a hybrid's on the slab, corrected to the named method on a cluster that is cut from it, and so isn't independent of that hybrid's."}, {"for": ["Cl"], "about": "Plane-wave PAW DFT on slabs in VASP 6.6.1, with no zero-point terms. A learned potential proposed the structures, r²SCAN+rVV10 converged them, and any other method is a single point on those. Where 17 saddles from the same search were set against experiments, mostly for small molecules on silicon and metals, r²SCAN+rVV10's energy from the gas was off by 0.38 eV on average (70% of their mean size), and too low in 16. Against seven measured activation energies of eliminations from silanes, halodisilanes and germanes in the gas, r²SCAN+rVV10 with zero-point terms was off by 0.18 eV on average (8%), and missed our mark on the changes between like reactions (0.28 eV off, or about 100% of their mean size). On those molecules ωB97M-V (7%) and CCSD(T) (5%) met our marks. The highest step of one atom's removal didn't predict the measured activation energies of eight whole etches of Si and SiO₂, and missed our mark. Three of those, all by halogens or their atoms, had a stage for which no path to a stable product was found, and the other five were off by 0.8 eV on average (about 80%). These checks, and any counts of repeated searches, are from calculations in our DFT code, another code. The quickest 26 of 28 steps that were searched afresh in both codes had the same sort of outcome, though in one a search found only a part of the path. Their r²SCAN+rVV10 barriers and other energies differed by a mean 0.018 eV (under 2%), and by at most 0.05 eV but for two reaction energies (0.13 and 0.28 eV), whose searches probably found different products. The other 2 weren't compared. RPBE has no dispersion term, so can put a state that dispersion binds, as it does a large adsorbed molecule, far too high. The methods' agreement is therefore also counted without it."}], "members": [{"member": "F", "r²SCAN+rVV10": -0.47, "CCSD(T) on a cluster": -0.33, "HSE06-D3(BJ)": -0.34, "rev-vdW-DF2": -0.38, "RPBE": 0.01, "ωB97M-V on a cluster": -0.39}, {"member": "Cl", "note": "Its own record lists a doubt. Its layer is crowded, and the value includes that strain or its relief.", "r²SCAN+rVV10": -0.21, "HSE06-D3(BJ)": -0.22, "rev-vdW-DF2": -0.2, "RPBE": 0.02}], "agreement": {"margin": 0.03, "all methods but CCSD(T) on a cluster and RPBE and ωB97M-V on a cluster": {"on_each_member's_sign": {"agree": 2, "disagree": 0}, "on_each_pair's_order": {"agree": 1, "disagree": 0}}, "all methods": {"on_each_member's_sign": {"agree": 0, "disagree": 0, "too_close_to_tell": 2}, "on_each_pair's_order": {"agree": 0, "disagree": 0, "too_close_to_tell": 1}}, "HSE06-D3(BJ) against r²SCAN+rVV10": {"on_each_member's_sign": {"agree": 2, "disagree": 0}, "on_each_pair's_order": {"agree": 1, "disagree": 0}, "mean_difference": 0.06, "mean_absolute_difference_as_percent_of_the_mean_size": 20.6, "mean_absolute_difference_in_changes_between_members_as_percent_of_their_mean_size": 53.8}, "rev-vdW-DF2 against r²SCAN+rVV10": {"on_each_member's_sign": {"agree": 2, "disagree": 0}, "on_each_pair's_order": {"agree": 1, "disagree": 0}, "mean_difference": 0.05, "mean_absolute_difference_as_percent_of_the_mean_size": 14.7, "mean_absolute_difference_in_changes_between_members_as_percent_of_their_mean_size": 30.8}, "RPBE against r²SCAN+rVV10": {"on_each_member's_sign": {"agree": 0, "disagree": 0, "too_close_to_tell": 2}, "on_each_pair's_order": {"agree": 0, "disagree": 0, "too_close_to_tell": 1}, "mean_difference": 0.355, "mean_absolute_difference_as_percent_of_the_mean_size": 104.4, "mean_absolute_difference_in_changes_between_members_as_percent_of_their_mean_size": 96.2}}}, {"quantity": "the reaction energy, in eV", "methods_and_checks": [{"for": ["F"], "about": "Plane-wave PAW DFT on slabs in VASP 6.6.1, with no zero-point terms. A learned potential proposed the structures, r²SCAN+rVV10 converged them, and any other method is a single point on those. Where 17 saddles from the same search were set against experiments, mostly for small molecules on silicon and metals, r²SCAN+rVV10's energy from the gas was off by 0.38 eV on average (70% of their mean size), and too low in 16. Against seven measured activation energies of eliminations from silanes, halodisilanes and germanes in the gas, r²SCAN+rVV10 with zero-point terms was off by 0.18 eV on average (8%), and missed our mark on the changes between like reactions (0.28 eV off, or about 100% of their mean size). On those molecules ωB97M-V (7%) and CCSD(T) (5%) met our marks. The highest step of one atom's removal didn't predict the measured activation energies of eight whole etches of Si and SiO₂, and missed our mark. Three of those, all by halogens or their atoms, had a stage for which no path to a stable product was found, and the other five were off by 0.8 eV on average (about 80%). These checks, and any counts of repeated searches, are from calculations in our DFT code, another code. The quickest 26 of 28 steps that were searched afresh in both codes had the same sort of outcome, though in one a search found only a part of the path. Their r²SCAN+rVV10 barriers and other energies differed by a mean 0.018 eV (under 2%), and by at most 0.05 eV but for two reaction energies (0.13 and 0.28 eV), whose searches probably found different products. The other 2 weren't compared. RPBE has no dispersion term, so can put a state that dispersion binds, as it does a large adsorbed molecule, far too high. The methods' agreement is therefore also counted without it. A value “on a cluster” is a hybrid's on the slab, corrected to the named method on a cluster that is cut from it, and so isn't independent of that hybrid's."}, {"for": ["Cl"], "about": "Plane-wave PAW DFT on slabs in VASP 6.6.1, with no zero-point terms. A learned potential proposed the structures, r²SCAN+rVV10 converged them, and any other method is a single point on those. Where 17 saddles from the same search were set against experiments, mostly for small molecules on silicon and metals, r²SCAN+rVV10's energy from the gas was off by 0.38 eV on average (70% of their mean size), and too low in 16. Against seven measured activation energies of eliminations from silanes, halodisilanes and germanes in the gas, r²SCAN+rVV10 with zero-point terms was off by 0.18 eV on average (8%), and missed our mark on the changes between like reactions (0.28 eV off, or about 100% of their mean size). On those molecules ωB97M-V (7%) and CCSD(T) (5%) met our marks. The highest step of one atom's removal didn't predict the measured activation energies of eight whole etches of Si and SiO₂, and missed our mark. Three of those, all by halogens or their atoms, had a stage for which no path to a stable product was found, and the other five were off by 0.8 eV on average (about 80%). These checks, and any counts of repeated searches, are from calculations in our DFT code, another code. The quickest 26 of 28 steps that were searched afresh in both codes had the same sort of outcome, though in one a search found only a part of the path. Their r²SCAN+rVV10 barriers and other energies differed by a mean 0.018 eV (under 2%), and by at most 0.05 eV but for two reaction energies (0.13 and 0.28 eV), whose searches probably found different products. The other 2 weren't compared. RPBE has no dispersion term, so can put a state that dispersion binds, as it does a large adsorbed molecule, far too high. The methods' agreement is therefore also counted without it."}], "members": [{"member": "F", "r²SCAN+rVV10": -0.19, "CCSD(T) on a cluster": 0.0, "HSE06-D3(BJ)": 0.1, "rev-vdW-DF2": -0.11, "RPBE": 0.22, "ωB97M-V on a cluster": -0.08}, {"member": "Cl", "note": "Its own record lists a doubt. Its layer is crowded, and the value includes that strain or its relief.", "r²SCAN+rVV10": -0.42, "HSE06-D3(BJ)": -0.22, "rev-vdW-DF2": -0.33, "RPBE": 0.1}], "agreement": {"margin": 0.03, "all methods but CCSD(T) on a cluster and RPBE and ωB97M-V on a cluster": {"on_each_member's_sign": {"agree": 1, "disagree": 1}, "on_each_pair's_order": {"agree": 1, "disagree": 0}}, "all methods": {"on_each_member's_sign": {"agree": 0, "disagree": 2}, "on_each_pair's_order": {"agree": 1, "disagree": 0}}, "HSE06-D3(BJ) against r²SCAN+rVV10": {"on_each_member's_sign": {"agree": 1, "disagree": 1}, "on_each_pair's_order": {"agree": 1, "disagree": 0}, "mean_difference": 0.245, "mean_absolute_difference_as_percent_of_the_mean_size": 80.3, "mean_absolute_difference_in_changes_between_members_as_percent_of_their_mean_size": 39.1}, "rev-vdW-DF2 against r²SCAN+rVV10": {"on_each_member's_sign": {"agree": 2, "disagree": 0}, "on_each_pair's_order": {"agree": 1, "disagree": 0}, "mean_difference": 0.085, "mean_absolute_difference_as_percent_of_the_mean_size": 27.9, "mean_absolute_difference_in_changes_between_members_as_percent_of_their_mean_size": 4.3}, "RPBE against r²SCAN+rVV10": {"on_each_member's_sign": {"agree": 0, "disagree": 2}, "on_each_pair's_order": {"agree": 1, "disagree": 0}, "mean_difference": 0.465, "mean_absolute_difference_as_percent_of_the_mean_size": 152.5, "mean_absolute_difference_in_changes_between_members_as_percent_of_their_mean_size": 47.8}}}]}